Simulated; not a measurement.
{"formula": "Ba9Y2Si6O24", "space_group": "R-3", "property": "relaxed structure and formation energy", "method": {"name": "r²SCAN", "program": "dft", "known_error": "On oxides and halides in our tests, it missed measured formation enthalpies by 0.07 eV per atom and volumes by 1% on average. Its competing phases and elements may have used any of our builds. Put on one zero, their energies agreed within 0.13 meV per atom in nine of ten, but about one magnetic run in fifty ended in another state."}, "notes": ["A learned potential took the relaxation's first steps, and DFT finished it. No distortion of lower symmetry was looked for, except any that an order of spins or orbitals brings, so the crystal may be unstable against one.", "The hull is built from a list of measured and predicted phases of these elements, in the same method. Most of those were relaxed by a learned potential and then loosely by DFT, which in a few left the potential's cell as it was.", "In our tests the cohesive energies of 22 transition metals missed by 0.4 eV per atom on average, and a compound carries its elements' errors in proportion.", "A label such as Ba1 counts that element's sites, in the structure's order.", "The formation energy is relative to bcc Ba, hcp Y (ferromagnetic in r²SCAN, unlike the real metal; the moments lower that metal by about 40 meV per Y atom), diamond Si and O₂ molecules.", "Our list of phases has no other structure of this formula, so none was compared.", "The relaxed crystal is itself among the listed phases, one from the Materials Project.", "The gap in r²SCAN is typically 20 to 30% too narrow, by our tests."], "values": {"formation_energy_eV_per_atom": -3.332, "energy_above_hull_meV_per_atom": 5, "cohesive_energy_eV_per_atom": 6.33, "band_gap_eV": 5.32, "gap_is_direct": false, "least_direct_gap_eV": 5.46, "density_g_per_cm3": 5.05, "volume_Å3_per_atom": 15.77, "magnetic_order": "none", "dimensions_of_bonding": 3, "is_polar": false, "nearest_neighbours_Å": {"Si–O": 1.6, "Y–O": 2.21, "Ba–O": 2.52}, "neighbours": {"Ba1": "12 O (6 at 2.86 and 6 at 3.33 Å)", "Ba2": "9 O (3 at 2.76, 3 at 2.92 and 3 at 3.13 Å)", "Ba3": "10 O at 2.52 to 3.26 Å", "Y": "6 O (3 at 2.21 and 3 at 2.25 Å) [YO₆ octahedron, angles 86 to 95°]", "Si": "4 O (1 at 1.60, 1 at 1.63 and 2 at 1.66 Å) [SiO₄ tetrahedron, angles 105 to 117°]", "O1": "1 Si at 1.63 Å and 4 Ba (3 at 2.70 to 2.76 and 1 at 3.14 Å)", "O2 and O3": "1 Si at 1.66 Å, 1 Y at 2.21 to 2.25 Å and 4 Ba at 2.86 to 3.26 Å", "O4": "1 Si at 1.60 Å and 3 Ba (1 at 2.52, 1 at 2.92 and 1 at 3.33 Å)"}, "shortest_distances_of_other_pairs_Å": {"Ba–Si": 3.38, "Ba–Y": 3.65, "Ba–Ba": 3.85, "Y–Si": 3.86}, "lowest_mixture_of_other_formulas": [{"formula": "Ba2SiO4", "space_group": "Pnma", "share_of_atoms": 0.74, "formation_energy_eV_per_atom": -3.263, "structure_is_from": "the Materials Project"}, {"formula": "Y2SiO5", "space_group": "C2/c", "share_of_atoms": 0.13, "formation_energy_eV_per_atom": -3.656, "structure_is_from": "the Materials Project"}, {"formula": "BaY2Si3O10", "space_group": "P2_1/m", "share_of_atoms": 0.13, "formation_energy_eV_per_atom": -3.441, "structure_is_from": "the Materials Project"}], "energy_above_that_mixture_meV_per_atom": 5}, "structure": {"cell": {"a": 10.039, "c": 22.222}, "sites": [["Ba", "3a", 0, 0, 0], ["Ba", "6c", 0, 0, 0.3374], ["Ba", "18f", 0.0034, 0.3061, 0.5575], ["Y", "6c", 0, 0, 0.1642], ["Si", "18f", 0.0049, 0.3531, 0.4067], ["O", "18f", 0.0032, 0.1952, 0.4254], ["O", "18f", 0.0073, 0.1823, 0.7778], ["O", "18f", 0.0069, 0.8275, 0.8987], ["O", "18f", 0.0253, 0.3974, 0.3366]], "relaxed_in": "r²SCAN", "before_relaxation": {"source": "a calculated one from the Materials Project", "space_group": "R-3", "cell": {"a": 10.174, "c": 22.486}, "sites": [["Ba", "3a", 0, 0, 0], ["Ba", "6c", 0, 0, 0.3378], ["Ba", "18f", 0.0041, 0.3061, 0.5579], ["Y", "6c", 0, 0, 0.1641], ["Si", "18f", 0.0056, 0.3545, 0.4071], ["O", "18f", 0.0034, 0.1968, 0.426], ["O", "18f", 0.0081, 0.1823, 0.7783], ["O", "18f", 0.0085, 0.8285, 0.8989], ["O", "18f", 0.0275, 0.3989, 0.3372]]}}, "notes_on_the_results": {"notes": ["Through its 12 O, Ba1 shares faces with 6 Ba and 2 Y, edges with 6 Si, and corners with 12 Ba. Through its 9 O, Ba2 shares faces with 3 Ba and 1 Y, edges with 3 Ba and 3 Si, and corners with 9 Ba and 3 Si. Through its 10 O, Ba3 shares faces with 5 Ba, 2 Y and 1 Si, edges with 1 Ba and 3 Si, and corners with 9 Ba and 1 Si. Through its 6 O, Y shares faces with 8 Ba, and corners with 6 Si. Through its 4 O, Si shares a face with 1 Ba, edges with 5 Ba, and corners with 2 Ba and 2 Y.", "No moments survive from a start with parallel spins.", "The band gap is indirect, from the zone-boundary point k = (0, 0.5, 1) to Γ. The least direct gap lies at Γ. Here k is in the reciprocal axes of the conventional cell."]}, "run_times": {"relaxation_and_ground_state": ["The learned potential PET-MAD, first guess at the structure, which DFT may not use (41 atoms): 13 s on 4 vCPUs (AMD EPYC).", "r²SCAN single point, 2 runs (41 atoms): 23 s (16 k-points, spin-polarised) and 25 s (4×4×4 k-mesh) on 4 vCPUs (Intel Xeon 6975P-C).", "r²SCAN relaxation (41 atoms, 16 k-points, 5 steps): 46 s on 4 vCPUs (Intel Xeon Platinum 8488C).", "r²SCAN single point with band energies, 2 runs (41 atoms, 16 k-points): 26 s (bands at 10 k-points) and 1.8 min (bands at 28 k-points) on 4 vCPUs (Intel Xeon).", "Together these used 16 vCPU-minutes."]}}